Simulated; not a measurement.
{"formula": "ZnS", "space_group": "P6_3mc", "property": "the electronic and static permittivities, Born charges and optical vibrations at Γ", "method": {"name": "the dielectric response, starting from the crystal as relaxed in LDA", "program": "our DFT code", "run_in": "LDA", "as_run": ["Our DFT code calculated the response to a field and the vibrations at Γ by perturbation theory in LDA, for the relaxed crystal. The k-mesh may be coarse for the vibrations. It wasn't refined further, since a small error in their forces would change the static permittivity by under 4%."], "by_quantity": ["birefringence: LDA, of the electrons alone, at long wavelengths; in size", "refractive index: LDA, of the electrons alone, at long wavelengths"], "in_general": "Perturbation theory gives the electronic permittivity and, except in most magnets, the Born charges. Where it can't take the ground state's functional, another stands in. Harmonic vibrations give the ions' part. Against measurements, r²SCAN's electronic permittivity was typically 5% off (HSE06's 2%), at worst 31% high or 66% low, and the top frequency 3%. Across 120 crystals, r²SCAN's static permittivity was typically 4% off below 20, and 21% above. Our DFT code gives the electrons' response and force constants. A repeat uses VASP. Our own scripts take slopes where runs give only forces or Berry phases, impose symmetry and sum rules, find the modes, and apply Gonze and Lee's formulas."}, "notes": ["Our DFT code calculated the response to a field and the vibrations at Γ by perturbation theory in LDA, for the relaxed crystal. The k-mesh may be coarse for the vibrations. It wasn't refined further, since a small error in their forces would change the static permittivity by under 4%."], "values": {"electronic_permittivity": 6.11, "static_permittivity": 8.6, "refractive_index": 2.472, "birefringence": 0.027, "lowest_optical_vibration_at_Γ_in_cm⁻¹": 71, "highest_vibration_at_Γ_without_the_longitudinal_shift_in_cm⁻¹": 349, "highest_vibration_at_Γ_with_the_longitudinal_shift_in_cm⁻¹": 349}, "structure": {"cell": {"a": 3.739, "c": 6.141}, "sites": [["Zn", "2b", "1/3", "2/3", 0], ["S", "2b", "1/3", "2/3", 0.3739]], "relaxed_in": "LDA", "starting_structure": "a measured one from the Crystallography Open Database"}, "notes_on_the_results": {"notes": ["Electronic permittivity ε∞, with the ions held: 6.07 in the plane of a and b and 6.20 along c, with a mean of 6.11. Well below the gap and above the vibrations, the mean gives a refractive index of 2.472, and the birefringence is 0.027, with the higher index for a field along c.", "Born charges in e, as means over directions: Zn +1.87, S −1.87. For a shift and a field along c they are +1.94 and −1.94.", "Static permittivity, with the ions free and the cell held: 8.47 in the plane of a and b and 8.97 along c, with a mean of 8.63. Of the 2.52 that the ions add to the mean, 1.60 comes from the vibration at 294 cm⁻¹ (kinetic energy 67% S and 33% Zn) and 0.92 from that at 290 cm⁻¹ (67% S and 33% Zn). The polar vibrations' mean frequency, weighted by what each adds and taken over inverse squares, is 292 cm⁻¹.", "Optical vibrations at Γ, without the longitudinal shift, in cm⁻¹: 71 (×2), 200, 290*, 294* (×2), 299 (×2), 349. Those marked * are infrared-active. The lowest one's kinetic energy is 74% Zn and 26% S, and the highest one's 96% S. With the field that a long polar wave brings, the highest frequency in any direction is 349 cm⁻¹."]}, "run_times": {"this_calculation": ["Our DFT code, LDA DFPT Γ-point phonons, permittivity and Born charges with their ground state (4 atoms, 245 k-points, 384-point k-mesh for the field's response in a reduced basis): 86 s on 4 vCPUs (Intel Xeon)."]}}